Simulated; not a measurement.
{"formula": "VO2", "space_group": "C2/m", "property": "relaxed structure and formation energy", "method": {"name": "r²SCAN+U (U = 1 eV on V)", "program": "dft", "known_error": "On oxides and halides with a U in our tests, it missed measured formation enthalpies by 0.03 eV per atom and volumes by 1% on average. Its competing phases and elements may have used any of our builds. Put on one zero, their energies agreed within 0.13 meV per atom in nine of ten, but about one magnetic run in fifty ended in another state."}, "notes": ["A learned potential took the relaxation's first steps, and DFT finished it. No distortion of lower symmetry was looked for, except any that an order of spins or orbitals brings, so the crystal may be unstable against one.", "The hull is built from a list of measured and predicted phases of these elements, in the same method. Most of those were relaxed by a learned potential and then loosely by DFT, which in a few left the potential's cell as it was.", "The energies of the metals with a U, and of O₂, F₂ and Cl₂, each have a shift that is fitted to measured formation enthalpies.", "A label such as V1 counts that element's sites, in the structure's order.", "A crystal with this formula and space group has been made, but this one began from another, predicted structure, and needn't have the same arrangement of atoms.", "The formation energy is relative to V's fitted energy and O₂'s fitted energy.", "In our tests on six oxides and oxyhalides of Ti or V with one d electron, the gap in r²SCAN with a U was 0.1 to 0.7 eV too narrow in three, but about 0.8 too wide in the three whose measured gaps are only 0.1 to 0.2 eV.", "r²SCAN+U can choose the wrong magnetic order, or give one to a crystal that really has none.", "A U can give moments to a compound with one d electron that really has none, as it does the metal SrVO₃, and VO₂, whose ions really pair."], "caution": "Some of these results are doubtful; see the notes after them.", "structure": {"cell": {"a": 8.987, "b": 8.183, "c": 5.556, "beta": 93.97}, "sites": [["V", "2a", 0, 0, 0], ["V", "2d", 0, 0.5, 0.5], ["V", "8j", 0.2363, 0.1865, 0.2478], ["O", "4i", 0.1134, 0, 0.3063], ["O", "4i", 0.3839, 0, 0.2159], ["O", "8j", 0.1412, 0.1681, 0.9363], ["O", "8j", 0.1409, 0.3299, 0.4118]], "relaxed_in": "r²SCAN+U (U = 1 eV on V)", "before_relaxation": {"source": "a calculated one from the Alexandria database", "space_group": "C2/m", "cell": {"a": 9.143, "b": 8.335, "c": 5.638, "beta": 93.58}, "sites": [["V", "2a", 0, 0, 0], ["V", "2d", 0, 0.5, 0.5], ["V", "8j", 0.2387, 0.1851, 0.2489], ["O", "4i", 0.1139, 0, 0.306], ["O", "4i", 0.3836, 0, 0.2132], ["O", "8j", 0.1406, 0.169, 0.9382], ["O", "8j", 0.1413, 0.3301, 0.4156]]}}, "values": {"formation_energy_eV_per_atom": -2.391, "energy_above_hull_meV_per_atom": 74, "band_gap_eV": 0.37, "gap_is_direct": true, "least_direct_gap_eV": 0.37, "density_g_per_cm3": 4.05, "volume_Å3_per_atom": 11.32, "magnetic_order": "ferromagnetic", "kind_of_order_is_decided_in_this_method": true, "net_moment_μB_per_formula_unit": 1.0, "dimensions_of_bonding": 3, "is_polar": false, "nearest_neighbours_Å": {"V–O": 1.75}, "neighbours": {"V1, V2 and V3": "6 O at 1.75 to 2.13 Å [VO₆ octahedron, uneven bonds, angles 74 to 109°]", "O1 and O3": "3 V at 1.88 to 1.96 Å", "O2": "3 V (1 at 1.83 and 2 at 2.04 Å)", "O4": "3 V (1 at 1.75, 1 at 1.97 and 1 at 2.13 Å)"}, "shortest_distances_of_other_pairs_Å": {"V–V": 2.89}, "lowest_mixture_of_other_formulas": [{"formula": "V8O15", "space_group": "P-1", "share_of_atoms": 0.548, "formation_energy_eV_per_atom": -2.483, "structure_is_from": "the Materials Project"}, {"formula": "V6O13", "space_group": "C2/m", "share_of_atoms": 0.452, "formation_energy_eV_per_atom": -2.405, "structure_is_from": "the Materials Project"}], "energy_above_that_mixture_meV_per_atom": 57}, "measured": ["Measured on VO2 (monoclinic): band gap 0.6 eV (semiconducting phase, approximate value).", "Measured on VO2 (monoclinic, P21/c): band gap 0.7 eV (low-temperature semiconducting phase).", "Measured on VO2 (P21/c): band gap 0.6 eV.", "Measured on VO2 (P21/c): density 4.65 g/cm³ (specific gravity).", "Measured on VO2 (P21/c): density 4.654 g/cm³.", "Measured on VO2 (P21/c): density 4.68 g/cm³.", "Measured on VO2 (P21/c): formation enthalpy -172 kcal/mol (298 K).", "Measured on V2O4 (monoclinic distorted rutile, P21/c): formation enthalpy -341.2 kcal/mol (298.15 K).", "Measured on VO2 (P21/c): formation enthalpy -738 kJ/mol (298 K).", "Measured on VO2 (P21/c): volume 9.79 Å³/atom (diffraction).", "Measured on VO2 (P21/c): volume 9.84 Å³/atom (diffraction)."], "notes_on_the_results": {"notes": ["Through their 6 O, V1 and V2 each share edges with 4 V, and corners with 4 V (V–O–V 159 to 162°). Through its 6 O, V3 shares edges with 5 V, and corners with 2 V (V–O–V 159 to 162°).", "The crystal lies 74 meV per atom above another structure of this formula, one from our own calculations in space group P2_1/c. That structure has a formation energy of −2.465 eV per atom and 9.8 Å³ per atom, and is listed with 12 atoms in its primitive cell. On its own mesh of k-points, that structure's gap is 0.6 eV in r²SCAN+U (a full calculation may find another magnetic order, and a gap that differs by about 1 eV).", "Another structure of this formula, a measured one (COD 3000344) in space group P2_1/c, lies 66 meV per atom below the crystal.", "Occupations of the d shells' natural orbitals, out of 1 for each spin, with U = 1 eV on V: V1, majority 0.97, 0.35 × 2, 0.25, 0.18 and minority 0.31, 0.29, 0.17, 0.15, 0.11; V2, majority 0.92, 0.38, 0.28, 0.27, 0.20 and minority 0.33, 0.26, 0.18, 0.16, 0.11; V3, majority 0.96, 0.35, 0.31, 0.29, 0.24 and minority 0.29, 0.28, 0.19, 0.18, 0.10.", "The electrons with a U may settle in several states, and this is the lowest that a search found in this cell.", "The band gap is direct, at the zone-boundary point k = (1, 0, 0). Both edges of the gap belong to the majority spin. Here k is in the reciprocal axes of the conventional cell."]}, "run_times": {"relaxation_and_ground_state": ["The learned potential PET-OMat, first guess at the structure, which DFT may not use (18 atoms): 11 s on 4 vCPUs (Intel Xeon).", "r²SCAN+U single point, 9 runs (18 atoms): from 12 s (30 k-points, spin-polarised, light settings) to 33 s (48 k-points, spin-polarised) on 4 vCPUs (AMD EPYC), summing to 3.0 min.", "r²SCAN+U single point, 19 runs (spin-polarised): from 7 s (18 atoms, 96 k-points, light settings) to 87 s (72 atoms, 32 k-points, light settings) on 16 vCPUs (AMD EPYC), summing to 6.3 min.", "r²SCAN+U search for the lowest filling of the orbitals, 2 runs (18 atoms, 18 k-points, spin-polarised, light settings): 10 to 97 s each on 4 vCPUs (AMD EPYC).", "r²SCAN+U relaxation, 4 runs (18 atoms, spin-polarised): from 18 s (180 k-points, 2 steps) to 59 s (96 k-points, 11 steps) on 16 vCPUs (AMD EPYC), summing to 2.3 min.", "r²SCAN+U single point with band energies, 3 runs (18 atoms, 180 k-points, spin-polarised): from 19 s (bands at 27 k-points) to 40 s (bands at 204 k-points) on 16 vCPUs (AMD EPYC), summing to 80 s.", "Together these used 3.0 vCPU-hours."]}}